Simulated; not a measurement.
{"formula": "NiRhIr6", "space_group": "P4/mmm", "property": "plasma frequency and Fermi velocity", "method": {"name": "r²SCAN", "program": "The DFT code and BoltzTraP2 26.3.1", "known_error": "In our tests on 28 metals, its plasma frequencies missed the measured ones by 13% in the median and were mostly too high, most of all in the magnets Fe and FeSn, at 1.7 and 2.6 times the measured."}, "notes": ["BoltzTraP2 interpolated the bands from 4075 irreducible k-points. The sums over the Fermi surface are at 300 K, without spin–orbit coupling. The plasma frequency is Drude's, unscreened. All electrons are taken to have one mean free path λ, which isn't calculated. Correlations that make electrons heavier are left out.", "These are the figures of the magnetic order that is given, and can change much with that order.", "The remaining notes are on the crystal's structure and ground state.", "r²SCAN can give a metal moments that are too large, or that the real one lacks, and can choose the wrong order."], "structure": {"cell": {"a": 3.814, "c": 7.587}, "sites": [["Ni", "1a", 0, 0, 0], ["Rh", "1b", 0, 0, 0.5], ["Ir", "1c", 0.5, 0.5, 0], ["Ir", "1d", 0.5, 0.5, 0.5], ["Ir", "4i", 0, 0.5, 0.2477]], "relaxed_in": "r²SCAN", "starting_structure": "a calculated one from the Alexandria database"}, "values": {"plasma_frequency_eV": 5.76, "rms_fermi_velocity_1e5_m_per_s": 4.55, "resistivity_times_mean_free_path_1e-16_ohm_m2": 7.26, "lowest_plasma_frequency_eV": 4.72, "highest_plasma_frequency_eV": 6.22, "resistivity_times_mean_free_path_along_best_axis_1e-16_ohm_m2": 6.3, "resistivity_times_mean_free_path_along_worst_axis_1e-16_ohm_m2": 10.5}, "ground_state": {"method": "r²SCAN", "program": "dft", "energy_above_hull_meV_per_atom": 50, "magnetic_order": "antiferromagnetic"}, "notes_on_the_results": {"notes": ["The plasma frequency is 6.22 eV in the ab plane and 4.72 along c, with a root mean square of 5.76. On their own k-mesh, these sums have 0.85 states per eV and atom at the Fermi level.", "The resistivity times λ is 6.30 × 10⁻¹⁶ Ω m² in the ab plane and 10.5 along c, with a harmonic mean of 7.26."]}, "run_times": {"this_property": ["r²SCAN single point with band energies, 28 runs (16 atoms, 392 k-points, spin-polarised): from 21 s (bands at 45 k-points) to 2.5 min (bands at 314 k-points) on 16 vCPUs, summing to 29 min.", "BoltzTraP2, band interpolation and Boltzmann transport, 5 runs (16 atoms): from 7 s (38 bands, 45 irreducible k-points) to 52 s (40 bands, 1,539 irreducible k-points) on 4 vCPUs (AMD EPYC), summing to 1.7 min.", "BoltzTraP2, band interpolation and Boltzmann transport (16 atoms, 40 bands, 4,075 irreducible k-points): 90 s on 32 vCPUs (Intel Xeon).", "Together these used 8.5 vCPU-hours."]}}